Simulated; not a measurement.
{"formula": "Cs4OsO4", "space_group": "I4/m", "property": "band gap", "method": {"name": "HSE06, without phonons or spin–orbit coupling", "program": "dft", "known_error": "In our one test on a magnet of a 4d or 5d metal HSE06's gap was about 2 eV wider than the measured one, and in 44 magnetic insulators of 3d metals it missed by 0.7 eV on average."}, "notes": ["Whether the gap is direct is judged in the zone of the magnetic cell, which is twice as large as the crystal's primitive cell and folds its bands.", "Spin–orbit coupling, which is left out, may change this gap.", "An atomic sphere holds only a third to three quarters of a 4d or 5d ion's spin.", "The remaining notes are on the crystal's structure and ground state.", "The magnetic orders were compared without spin–orbit coupling, which is strong on Os, and can change which is lowest.", "r²SCAN can choose the wrong magnetic order, or give one to a crystal that really has none."], "values": {"band_gap_eV": 2.24, "gap_type": "indirect, but nearly direct", "least_direct_gap_eV": 2.25, "band_gap_with_spin_orbit_eV": null, "sizes_of_the_largest_moments_within_atomic_spheres_μB": {"Os": 0.86, "O": 0.13}}, "structure": {"cell": {"a": 8.636, "c": 5.962}, "sites": [["Cs", "8h", 0.2047, 0.3941, 0], ["Os", "2a", 0, 0, 0], ["O", "8h", 0.0659, 0.7901, 0]], "relaxed_in": "r²SCAN", "starting_structure": "a calculated one from the Open Quantum Materials Database"}, "ground_state": {"method": "r²SCAN", "program": "dft", "energy_above_hull_meV_per_atom": 0, "band_gap_eV": 1.04, "band_gap_with_spin_orbit_eV": 0.89, "magnetic_order": "antiferromagnetic"}, "notes_on_the_results": {"notes": ["HSE06 with spin–orbit coupling isn't set up here for magnets. The change that the coupling makes in r²SCAN would leave a gap of 2.08 eV, but what it does to this partly filled shell there needn't hold in HSE06."]}, "run_times": {"this_property": ["HSE06 single point with band energies (18 atoms, 18 k-points, bands at 9 k-points, spin-polarised): 41 s on 16 vCPUs (AMD EPYC)."]}}